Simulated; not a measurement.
{"formula": "Sr2CoN", "space_group": "P4/mmm", "property": "orbital make-up of the electronic states", "method": {"name": "r²SCAN+rVV10, with Löwdin's projections of the states", "program": "our DFT code", "known_error": "In our tests on 61 crystals, our DFT code and VASP agreed within 0.05 eV on a centre and 1 point on a share nine times in ten, but another choice of orbitals often changes a share by 10 to 60% of itself, and typically moves a centre by 0.1 eV, or by 0.3 for an early metal's d and 0.7 for a metal's p."}, "notes": ["Our DFT code projects the states on free atoms' orbitals, made orthogonal by Löwdin's method, and our own script averages over energy, so counts and shares are approximate.", "A shell's centre is the mean energy of the middle 80% of its filled states, over all its element's atoms, and its marks are the means around their 10% and 90% points. Its count includes its share of the bonds, so a formally empty shell has one too.", "What a shell has below the lowest energy that is counted, as in the 2s bands of N, O and F, is left out, so its count can be short.", "Energies are from the Fermi level, and states are counted down to −12 eV. A shell may have gaps between its marks, so its centre is a mean and needn't be a level. Weight in a distant band can pull a mark far out, and the centre too.", "Densities of states are of both spins, and are converged to about 5%, except beside narrow peaks and in dips. Those at the Fermi level are averaged over about 0.1 eV, so beside a steep edge they take in its tail.", "The rest of the states lies in shells that aren't named, such as most elements' outer s, or in no orbital, as between the atoms. Most metals' empty p shells aren't projected on, so their neighbours' counts and shares take in part of that weight.", "The empty d shell of Sr is projected on for the shares, and not for the counts.", "The d shell of Sr is wide enough to take in part of the neighbours' states, so its weight at the Fermi level can be too high.", "The remaining notes are on the crystal's structure and ground state.", "Without a U, r²SCAN+rVV10 may turn an insulating nitride with moments into a metal: in our tests HSE06 opened a gap of over 0.3 eV in 12 of 40 such metals.", "r²SCAN+rVV10 can give a metal moments that are too large, or that the real one lacks, and can choose the wrong order.", "r²SCAN puts the magnetic metals Cr, Fe and Co too low in energy beside many of their compounds, so this crystal's energy above the hull may be too high."], "values": {"filled_shells": {"Co 3d": {"electrons_per_atom": 7.7, "centre_eV": -2.37, "lower_mark_eV": -5.2, "upper_mark_eV": -1.1}, "N 2p": {"electrons_per_atom": 4.5, "centre_eV": -4.45, "lower_mark_eV": -6.3, "upper_mark_eV": -2.3}}, "states_at_the_fermi_level_per_eV_per_atom": 0.51, "mean_states_per_eV_per_atom_in_ranges_from_the_fermi_level": {"−1.5 to 0 eV": 0.67, "−0.3 to 0 eV": 0.48, "0 to 0.3 eV": 0.61, "0 to 1.5 eV": 0.67}, "shares_at_the_fermi_level_percent": {"Sr 4d": 56, "Co 3d": 30, "N 2p": 4, "the rest": 11}, "states_at_the_fermi_level_per_eV_per_atom_of_its_element": {"Sr 4d": 0.57, "Co 3d": 0.61, "N 2p": 0.086}}, "structure": {"cell": {"a": 5.308, "c": 3.552}, "sites": [["Sr", "2e", 0, 0.5, 0.5], ["Co", "1a", 0, 0, 0], ["N", "1b", 0, 0, 0.5]], "relaxed_in": "r²SCAN+rVV10", "starting_structure": "a calculated one from the Alexandria database"}, "ground_state": {"method": "r²SCAN+rVV10", "program": "our DFT code", "energy_above_hull_meV_per_atom": 103, "magnetic_order": "antiferromagnetic"}, "notes_on_the_results": {"notes": ["Within 1.5 eV of the Fermi level the density of states, per eV and atom and averaged over about 0.1 eV, is highest (2.12) at −1.20 eV. It stays above half of that from −1.33 to −1.07 eV. Unaveraged, it is under 0.002, as in a gap or a very light band, from about −1.63 to −1.38 eV."]}, "run_times": {"this_property": ["Our DFT code, r²SCAN+rVV10 single point with density of states, 2 runs (8 atoms, 252 k-points, 1,573-point k-mesh for the density of states, spin-polarised): 31 to 36 s each on 16 vCPUs (AMD EPYC).", "Of these, the runs added for the analysis of the shells (methods run: r²SCAN+rVV10) used 8.3 vCPU-minutes.", "Of these, the runs added for the analysis of the Fermi level (methods run: r²SCAN+rVV10) used 9.6 vCPU-minutes.", "A calculation may also rest on runs that weren't added for it."]}}